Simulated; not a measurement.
{"formula": "Cu2In2SeS3", "space_group": "C2", "property": "Raman spectrum", "method": {"name": "harmonic modes at Γ, from force constants, Born charges and Raman tensors by perturbation theory in r²SCAN, with Placzek's formula for a powder's areas at 532 nm and 300 K, off resonance", "program": "The DFT code, with our own scripts for the modes, their symmetries and their areas", "known_error": "In our tests on 40 insulators, half of 110 measured Raman lines were met within 1.4%, and nine in ten within 7%."}, "notes": ["Strongest means of largest area. Widths aren't calculated, and a narrow line may stand taller.", "Copper's filled 3d levels lie too high in r²SCAN, which often makes the gap far too narrow, so the electrons' response may be several times too large.", "Stability away from Γ wasn't calculated.", "The remaining notes are on the crystal's structure and ground state.", "r²SCAN puts Cu's and Ag's filled d levels too high, so such a compound's gap is typically 0.6 to 1.1 eV too narrow, and can close."], "caution": "Some of these results are doubtful; see the notes after them.", "values": {"lines_allowed_by_symmetry": 21, "strongest_line_cm-1": null, "strongest_line_percent_of_area": null, "strongest_line_efficiency_1e-9_per_cm_per_sr": null, "total_efficiency_1e-9_per_cm_per_sr": null, "lines": [{"frequency_cm-1": 66, "symmetry": "B", "area_percent_of_strongest": null, "kinetic_energy_and_motion": "Cu 57%, In 24%"}, {"frequency_cm-1": 69, "symmetry": "A", "area_percent_of_strongest": null, "kinetic_energy_and_motion": "Cu 51%, In 31%"}, {"frequency_cm-1": 78, "symmetry": "B", "area_percent_of_strongest": null, "kinetic_energy_and_motion": "Cu 52%, In 35%"}, {"frequency_cm-1": 80, "symmetry": "B", "area_percent_of_strongest": null, "kinetic_energy_and_motion": "In 55%, Cu 24%"}, {"frequency_cm-1": 86, "symmetry": "A", "area_percent_of_strongest": null, "kinetic_energy_and_motion": "In 51%, Cu 37%"}, {"frequency_cm-1": 90, "symmetry": "A", "area_percent_of_strongest": null, "kinetic_energy_and_motion": "In 44%, Cu 43%"}, {"frequency_cm-1": 128, "symmetry": "A", "area_percent_of_strongest": null, "kinetic_energy_and_motion": "Cu 72%, In 19%"}, {"frequency_cm-1": 141, "symmetry": "B", "area_percent_of_strongest": null, "kinetic_energy_and_motion": "Cu 68%, In 30%"}, {"frequency_cm-1": 154, "symmetry": "A", "area_percent_of_strongest": null, "kinetic_energy_and_motion": "Cu 55%, In 43%"}, {"frequency_cm-1": 163, "symmetry": "B", "area_percent_of_strongest": null, "kinetic_energy_and_motion": "Se 69%, Cu 29%"}, {"frequency_cm-1": 203, "symmetry": "A", "area_percent_of_strongest": null, "kinetic_energy_and_motion": "Se 60%, In 35%"}, {"frequency_cm-1": 204, "symmetry": "B", "area_percent_of_strongest": null, "kinetic_energy_and_motion": "Se 62%, In 29%"}, {"frequency_cm-1": 250, "symmetry": "B", "area_percent_of_strongest": null, "kinetic_energy_and_motion": "S 73%, Cu 15%; stretches Cu–S"}, {"frequency_cm-1": 250, "symmetry": "A", "area_percent_of_strongest": null, "kinetic_energy_and_motion": "S 79%; stretches Cu–S"}, {"frequency_cm-1": 266, "symmetry": "B", "area_percent_of_strongest": null, "kinetic_energy_and_motion": "S 89%; stretches Cu–S"}, {"frequency_cm-1": 285, "symmetry": "A", "area_percent_of_strongest": null, "kinetic_energy_and_motion": "S 92%"}, {"frequency_cm-1": 290, "symmetry": "B", "area_percent_of_strongest": null, "kinetic_energy_and_motion": "S 84%; stretches Cu–S"}, {"frequency_cm-1": 301, "symmetry": "A", "area_percent_of_strongest": null, "kinetic_energy_and_motion": "S 87%"}, {"frequency_cm-1": 308, "symmetry": "B", "area_percent_of_strongest": null, "kinetic_energy_and_motion": "S 96%"}, {"frequency_cm-1": 310, "symmetry": "B", "area_percent_of_strongest": null, "kinetic_energy_and_motion": "S 88%"}, {"frequency_cm-1": 310, "symmetry": "A", "area_percent_of_strongest": null, "kinetic_energy_and_motion": "S 86%"}], "optical_modes_by_where_symmetry_allows_them": {"Raman and infrared": "10A + 11B"}, "mean_electronic_permittivity": null}, "structure": {"cell": {"a": 12.565, "b": 5.593, "c": 5.586, "beta": 116.28}, "sites": [["Cu", "4c", 0.1324, 0, 0.3984], ["In", "4c", 0.1263, 0.4805, 0.8717], ["Se", "2a", 0, 0.7727, 0], ["S", "2b", 0, 0.2086, 0.5], ["S", "4c", 0.25, 0.7368, 0.7243]], "relaxed_in": "r²SCAN", "starting_structure": "a calculated one from the Open Quantum Materials Database"}, "ground_state": {"method": "r²SCAN", "program": "dft", "energy_above_hull_meV_per_atom": 3, "magnetic_order": "none"}, "notes_on_the_results": {"notes": ["In r²SCAN the crystal has almost no gap, so any laser would be in resonance.", "In r²SCAN the least direct gap is only 0.29 eV, which is too small for us to rely on the response to a field.", "In r²SCAN the least direct gap is only 0.29 eV, which is too small for us to rely on a response of third order. So the lines' areas, the permittivity and any longitudinal frequency are unsettled, and nothing that rests on them counts as a value.", "By the unsettled areas, the line of largest area, at 285 cm⁻¹ and of symmetry A, has an efficiency of 42661 × 10⁻⁹ per cm and steradian, and 37% of the area of all the transverse lines. Together, they have 116722 in the same unit.", "With a least direct gap of only 0.29 eV in r²SCAN, the Raman strengths are rough, and in our test a gap of 1.2 eV gave ZnO the wrong strongest line. They grow fast as a gap narrows, so any error in the gap shows in them, and a laser of 2.33 eV that is near the real gap, or above it, gives other strengths, by resonance.", "Polar modes are given at their transverse frequencies, with only the Raman area that is scattered within about 15 cm⁻¹ of those. Their longitudinal and oblique waves scatter at other frequencies, up to 329 cm⁻¹, and are left out of the lines, the total and the shares."]}, "run_times": {"this_property": ["r²SCAN DFPT Γ-point phonons with their ground state (8 atoms, 216 k-points): 46 s on 16 vCPUs (AMD EPYC).", "r²SCAN DFPT Γ-point phonons, permittivity and Born charges with their ground state (8 atoms, 216 k-points, 1,617-point k-mesh for the density and further k-points of its own for the field's response): 2.6 min on 16 vCPUs (AMD EPYC).", "r²SCAN DFPT Raman tensors and χ⁽²⁾ with their ground state (8 atoms, 4×4×4 k-mesh, 8×8×8 k-mesh for the density and further k-points of its own for the field's response): 9.2 min on 16 vCPUs (AMD EPYC).", "Together these used 3.3 vCPU-hours."]}}